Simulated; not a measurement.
{"formula": "Hf2AsSe2", "space_group": "R-3m", "property": "plasma frequency and Fermi velocity", "method": {"name": "r²SCAN+rVV10", "program": "The DFT code and BoltzTraP2 26.3.1", "known_error": "In our tests on 28 metals, its plasma frequencies missed the measured ones by 13% in the median and were mostly too high, most of all in the magnets Fe and FeSn, at 1.7 and 2.6 times the measured."}, "notes": ["BoltzTraP2 interpolated the bands from 256 irreducible k-points. The sums over the Fermi surface are at 300 K, without spin–orbit coupling. The plasma frequency is Drude's, unscreened. All electrons are taken to have one mean free path λ, which isn't calculated. Correlations that make electrons heavier are left out."], "values": {"plasma_frequency_eV": 3.77, "rms_fermi_velocity_1e5_m_per_s": 6.77, "resistivity_times_mean_free_path_1e-16_ohm_m2": 23.8, "lowest_plasma_frequency_eV": 1.24, "highest_plasma_frequency_eV": 4.54, "resistivity_times_mean_free_path_along_best_axis_1e-16_ohm_m2": 16.5, "resistivity_times_mean_free_path_along_worst_axis_1e-16_ohm_m2": 215}, "structure": {"cell": {"a": 3.758, "c": 27.956}, "sites": [["Hf", "6c", 0, 0, 0.3901], ["As", "3a", 0, 0, 0], ["Se", "6c", 0, 0, 0.2211]], "relaxed_in": "r²SCAN+rVV10", "starting_structure": "a calculated one from the Alexandria database"}, "ground_state": {"method": "r²SCAN+rVV10", "program": "dft", "energy_above_hull_meV_per_atom": 25, "magnetic_order": "none"}, "notes_on_the_results": {"notes": ["The plasma frequency is 4.54 eV in the ab plane and 1.24 along c, with a root mean square of 3.77. On their own k-mesh, these sums have 0.27 states per eV and atom at the Fermi level.", "The resistivity times λ is 16.5 × 10⁻¹⁶ Ω m² in the ab plane and 215 along c, with a harmonic mean of 23.8."]}, "run_times": {"this_property": ["r²SCAN+rVV10 single point with band energies (5 atoms, 432 k-points, bands at 80 k-points): 15 s on 4 vCPUs (AMD EPYC).", "r²SCAN+rVV10 single point with band energies, 2 runs (5 atoms, 432 k-points): 6 s (bands at 256 k-points) and 11 s (bands at 320 k-points) on 16 vCPUs.", "BoltzTraP2, band interpolation and Boltzmann transport, 2 runs (5 atoms, 3 bands): 4 s (80 irreducible k-points) and 4 s (256 irreducible k-points) on 4 vCPUs (AMD EPYC).", "Together these used 6.1 vCPU-minutes."]}}